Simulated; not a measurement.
{"material": "amorphous Sc₀.₈B₀.₂O₁.₅ on GaN", "family": "amorphous insulators on GaN and silicon carbide", "design": {"channel": "GaN", "host": "Sc", "guest": "B", "share": 0.2, "nitrogen": 0}, "what": "one periodic stack of amorphous Sc₀.₈B₀.₂O₁.₅ and GaN(0001), with two interfaces", "formula": "Ga120Sc37B9H18N120O78", "method": "Quenched from the melt with the learned potential PET-MAD, and partly relaxed in r²SCAN with the channel's inner planes held. The barriers use this stack's line-up, HSE06 edges for the channel, and dielectric-dependent PBE0 edges for the vibrating glass. The channel is two mirrored halves, whose backs are capped with hydrogen and face each other across a gap.", "check_against_measurements": {"summary": "Barriers for holes were compared with 18 photoemission values from three groups, mostly of simple oxides on GaN. A change of insulator within one group's values was 0.63 eV off, against 1.03 eV for predicting no change, but among the metal oxides alone it was hardly better than predicting no change. Barriers for electrons failed the same check (1.6 eV off, no better than no change), and oxynitrides, the interface's own dipole and the other properties are unchecked.", "properties": {"barrier for holes": {"bar": "missed, with an error in a change of 0.63 eV, where 0.5 was allowed and predicting no change gives 1.03", "least_change_taken_as_resolved": "0.65 eV"}}, "failed": {"barrier for electrons": "an error in a change of 1.63 eV, against a bar of 0.50 and 1.60 for predicting no change"}}, "known_limit": "Against 12 measured cases on GaN and SiC, ten of this method's conduction edges were within about 0.8 eV, as often high as low. MgO's was about 3 eV too low, and that of an oxide of Al and Ti 1.5 eV too high. So a change in the barrier for electrons between insulators was no better than predicting none.", "caveats": ["By our own rule, a cell is partly crystallised if its cations' strongest Bragg peak is over half a perfect crystal's. Glassy ones have 0.15 to 0.4 of it, and some lie between.", "The hybrid's gaps of these glasses can miss those of real films by about 2 eV either way. Silica's is 9.9 eV against a measured 8.9 (Afanas'ev and Stesmans, 2000), and MgO's barriers on GaN are 2.3 eV for holes and 0.1 for electrons, against a measured 1.2 and 2.8 (Supardan and colleagues, 2019)."], "quench_ps": 13.8, "partly_crystallised": false, "strongest_bragg_peak_of_the_cations": 0.213, "barriers_ev": {"electrons": 2.328, "holes": 0.946}, "r2scan_gap_at_one_k_point_ev": 2.305, "largest_force_left_ev_angstrom": 0.075, "structure_from_learned_potential": {"lattice_angstrom": [[9.567, 5.524, 0.0], [-9.567, 5.524, 0.0], [0.0, 0.0, 46.368]], "sites_fractional": [["Ga", 1.0, 0.4978, 0.6033], ["Ga", 0.1726, 0.8324, 0.6064], ["Ga", 0.9989, 0.9974, 0.6059], ["Ga", 0.1674, 0.3305, 0.6015], ["Ga", 0.3359, 0.6645, 0.603], ["Ga", 0.3304, 0.1597, 0.607], ["Ga", 0.4999, 0.4981, 0.6043], ["Ga", 0.6673, 0.8335, 0.6068], ["Ga", 0.5029, 0.0001, 0.6054], ["Ga", 0.6677, 0.3309, 0.605], ["Ga", 0.8347, 0.6662, 0.6053], ["Ga", 0.8327, 0.1633, 0.6044], ["N", 0.168, 0.6646, 0.591], ["N", 0.3349, 0.9986, 0.5914], ["N", 0.167, 0.1628, 0.5916], ["N", 0.3351, 0.498, 0.5893], ["N", 0.5009, 0.8325, 0.5916], ["N", 0.4981, 0.3291, 0.5926], ["N", 0.6664, 0.6643, 0.5918], ["N", 0.8341, 0.9983, 0.591], ["N", 0.6679, 0.1663, 0.5906], ["N", 0.8333, 0.4989, 0.5911], ["N", 0.0044, 0.8318, 0.5922], ["N", 0.0006, 0.3316, 0.5905], ["Ga", 0.1669, 0.6671, 0.5489], ["Ga", 0.3336, 0.9999, 0.5495], ["Ga", 0.1668, 0.1651, 0.5492], ["Ga", 0.334, 0.5001, 0.5479], ["Ga", 0.501, 0.8339, 0.5493], ["Ga", 0.4994, 0.3323, 0.5497], ["Ga", 0.6667, 0.6668, 0.5495], ["Ga", 0.8334, 0.9996, 0.5493], ["Ga", 0.6667, 0.1666, 0.5489], ["Ga", 0.8328, 0.5, 0.549], ["Ga", 0.001, 0.8332, 0.5497], ["Ga", 0.9995, 0.3328, 0.5485], ["N", 0.0, 0.5, 0.5353], ["N", 0.1667, 0.8333, 0.5353], ["N", 0.0, 0.0, 0.5353], ["N", 0.1667, 0.3333, 0.5353], ["N", 0.3333, 0.6667, 0.5353], ["N", 0.3333, 0.1667, 0.5353], ["N", 0.5, 0.5, 0.5353], ["N", 0.6667, 0.8333, 0.5353], ["N", 0.5, 0.0, 0.5353], ["N", 0.6667, 0.3333, 0.5353], ["N", 0.8333, 0.6667, 0.5353], ["N", 0.8333, 0.1667, 0.5353], ["Ga", 0.0, 0.5, 0.4931], ["Ga", 0.1667, 0.8333, 0.4931], ["Ga", 0.0, 0.0, 0.4931], ["Ga", 0.1667, 0.3333, 0.4931], ["Ga", 0.3333, 0.6667, 0.4931], ["Ga", 0.3333, 0.1667, 0.4931], ["Ga", 0.5, 0.5, 0.4931], ["Ga", 0.6667, 0.8333, 0.4931], ["Ga", 0.5, 0.0, 0.4931], ["Ga", 0.6667, 0.3333, 0.4931], ["Ga", 0.8333, 0.6667, 0.4931], ["Ga", 0.8333, 0.1667, 0.4931], ["N", 0.1667, 0.6667, 0.4793], ["N", 0.3333, 1.0, 0.4793], ["N", 0.1667, 0.1667, 0.4793], ["N", 0.3333, 0.5, 0.4793], ["N", 0.5, 0.8333, 0.4793], ["N", 0.5, 0.3333, 0.4793], ["N", 0.6667, 0.6667, 0.4793], ["N", 0.8333, 1.0, 0.4793], ["N", 0.6667, 0.1667, 0.4793], ["N", 0.8333, 0.5, 0.4793], ["N", 0.0, 0.8333, 0.4793], ["N", 1.0, 0.3333, 0.4793], ["Ga", 0.1667, 0.6667, 0.4371], ["Ga", 0.3333, 1.0, 0.4371], ["Ga", 0.1667, 0.1667, 0.4371], ["Ga", 0.3333, 0.5, 0.4371], ["Ga", 0.5, 0.8333, 0.4371], ["Ga", 0.5, 0.3333, 0.4371], ["Ga", 0.6667, 0.6667, 0.4371], ["Ga", 0.8333, 1.0, 0.4371], ["Ga", 0.6667, 0.1667, 0.4371], ["Ga", 0.8333, 0.5, 0.4371], ["Ga", 0.0, 0.8333, 0.4371], ["Ga", 1.0, 0.3333, 0.4371], ["N", 0.0, 0.5, 0.4233], ["N", 0.1667, 0.8333, 0.4233], ["N", 0.0, 0.0, 0.4233], ["N", 0.1667, 0.3333, 0.4233], ["N", 0.3333, 0.6667, 0.4233], ["N", 0.3333, 0.1667, 0.4233], ["N", 0.5, 0.5, 0.4233], ["N", 0.6667, 0.8333, 0.4233], ["N", 0.5, 0.0, 0.4233], ["N", 0.6667, 0.3333, 0.4233], ["N", 0.8333, 0.6667, 0.4233], ["N", 0.8333, 0.1667, 0.4233], ["Ga", 0.0, 0.5, 0.3811], ["Ga", 0.1667, 0.8333, 0.3811], ["Ga", 0.0, 0.0, 0.3811], ["Ga", 0.1667, 0.3333, 0.3811], ["Ga", 0.3333, 0.6667, 0.3811], ["Ga", 0.3333, 0.1667, 0.3811], ["Ga", 0.5, 0.5, 0.3811], ["Ga", 0.6667, 0.8333, 0.3811], ["Ga", 0.5, 0.0, 0.3811], ["Ga", 0.6667, 0.3333, 0.3811], ["Ga", 0.8333, 0.6667, 0.3811], ["Ga", 0.8333, 0.1667, 0.3811], ["N", 0.1667, 0.6667, 0.3673], ["N", 0.3333, 1.0, 0.3673], ["N", 0.1667, 0.1667, 0.3673], ["N", 0.3333, 0.5, 0.3673], ["N", 0.5, 0.8333, 0.3673], ["N", 0.5, 0.3333, 0.3673], ["N", 0.6667, 0.6667, 0.3673], ["N", 0.8333, 1.0, 0.3673], ["N", 0.6667, 0.1667, 0.3673], ["N", 0.8333, 0.5, 0.3673], ["N", 0.0, 0.8333, 0.3673], ["N", 1.0, 0.3333, 0.3673], ["H", 0.3333, 1.0, 0.3453], ["H", 0.1667, 0.1667, 0.3453], ["H", 0.3333, 0.5, 0.3453], ["H", 0.5, 0.8333, 0.3453], ["H", 0.6667, 0.6667, 0.3453], ["H", 0.6667, 0.1667, 0.3453], ["H", 0.8333, 0.5, 0.3453], ["H", 0.0, 0.8333, 0.3453], ["H", 1.0, 0.3333, 0.3453], ["Ga", 0.9954, 0.4962, 0.999], ["Ga", 0.1707, 0.8356, 0.9979], ["Ga", 0.9964, 0.0143, 0.0019], ["Ga", 0.1723, 0.3367, 0.0004], ["Ga", 0.3293, 0.6637, 0.9992], ["Ga", 0.3401, 0.1693, 0.9972], ["Ga", 0.4992, 0.4994, 0.999], ["Ga", 0.6613, 0.8343, 0.0003], ["Ga", 0.5032, 0.9979, 0.9984], ["Ga", 0.6695, 0.3365, 0.0026], ["Ga", 0.8347, 0.6703, 0.0072], ["Ga", 0.8479, 0.1639, 0.0019], ["N", 0.1613, 0.6636, 0.0129], ["N", 0.3388, 0.0027, 0.0126], ["N", 0.1734, 0.1682, 0.0136], ["N", 0.3362, 0.5021, 0.0139], ["N", 0.4943, 0.8301, 0.0143], ["N", 0.5024, 0.3359, 0.0144], ["N", 0.6657, 0.6681, 0.0131], ["N", 0.8249, 0.9917, 0.0171], ["N", 0.6746, 0.1668, 0.0115], ["N", 0.8363, 0.5048, 0.0157], ["N", 0.0024, 0.8423, 0.0113], ["N", 0.0043, 0.3367, 0.0145], ["Ga", 0.1661, 0.666, 0.0552], ["Ga", 0.3348, 0.0011, 0.0549], ["Ga", 0.1691, 0.1677, 0.0557], ["Ga", 0.3336, 0.5006, 0.0558], ["Ga", 0.4987, 0.8329, 0.0559], ["Ga", 0.4991, 0.3334, 0.0559], ["Ga", 0.6643, 0.6667, 0.0564], ["Ga", 0.8319, 0.9987, 0.0577], ["Ga", 0.6672, 0.1653, 0.0554], ["Ga", 0.8344, 0.4994, 0.0574], ["Ga", 0.0029, 0.8365, 0.0561], ["Ga", 0.0011, 0.3344, 0.0562], ["N", 0.0, 0.5, 0.0698], ["N", 0.1667, 0.8333, 0.0698], ["N", 0.0, 0.0, 0.0698], ["N", 0.1667, 0.3333, 0.0698], ["N", 0.3333, 0.6667, 0.0698], ["N", 0.3333, 0.1667, 0.0698], ["N", 0.5, 0.5, 0.0698], ["N", 0.6667, 0.8333, 0.0698], ["N", 0.5, 0.0, 0.0698], ["N", 0.6667, 0.3333, 0.0698], ["N", 0.8333, 0.6667, 0.0698], ["N", 0.8333, 0.1667, 0.0698], ["Ga", 0.0, 0.5, 0.112], ["Ga", 0.1667, 0.8333, 0.112], ["Ga", 0.0, 0.0, 0.112], ["Ga", 0.1667, 0.3333, 0.112], ["Ga", 0.3333, 0.6667, 0.112], ["Ga", 0.3333, 0.1667, 0.112], ["Ga", 0.5, 0.5, 0.112], ["Ga", 0.6667, 0.8333, 0.112], ["Ga", 0.5, 0.0, 0.112], ["Ga", 0.6667, 0.3333, 0.112], ["Ga", 0.8333, 0.6667, 0.112], ["Ga", 0.8333, 0.1667, 0.112], ["N", 0.1667, 0.6667, 0.1258], ["N", 0.3333, 1.0, 0.1258], ["N", 0.1667, 0.1667, 0.1258], ["N", 0.3333, 0.5, 0.1258], ["N", 0.5, 0.8333, 0.1258], ["N", 0.5, 0.3333, 0.1258], ["N", 0.6667, 0.6667, 0.1258], ["N", 0.8333, 1.0, 0.1258], ["N", 0.6667, 0.1667, 0.1258], ["N", 0.8333, 0.5, 0.1258], ["N", 0.0, 0.8333, 0.1258], ["N", 1.0, 0.3333, 0.1258], ["Ga", 0.1667, 0.6667, 0.168], ["Ga", 0.3333, 1.0, 0.168], ["Ga", 0.1667, 0.1667, 0.168], ["Ga", 0.3333, 0.5, 0.168], ["Ga", 0.5, 0.8333, 0.168], ["Ga", 0.5, 0.3333, 0.168], ["Ga", 0.6667, 0.6667, 0.168], ["Ga", 0.8333, 1.0, 0.168], ["Ga", 0.6667, 0.1667, 0.168], ["Ga", 0.8333, 0.5, 0.168], ["Ga", 0.0, 0.8333, 0.168], ["Ga", 1.0, 0.3333, 0.168], ["N", 0.0, 0.5, 0.1818], ["N", 0.1667, 0.8333, 0.1818], ["N", 0.0, 0.0, 0.1818], ["N", 0.1667, 0.3333, 0.1818], ["N", 0.3333, 0.6667, 0.1818], ["N", 0.3333, 0.1667, 0.1818], ["N", 0.5, 0.5, 0.1818], ["N", 0.6667, 0.8333, 0.1818], ["N", 0.5, 0.0, 0.1818], ["N", 0.6667, 0.3333, 0.1818], ["N", 0.8333, 0.6667, 0.1818], ["N", 0.8333, 0.1667, 0.1818], ["Ga", 0.0, 0.5, 0.224], ["Ga", 0.1667, 0.8333, 0.224], ["Ga", 0.0, 0.0, 0.224], ["Ga", 0.1667, 0.3333, 0.224], ["Ga", 0.3333, 0.6667, 0.224], ["Ga", 0.3333, 0.1667, 0.224], ["Ga", 0.5, 0.5, 0.224], ["Ga", 0.6667, 0.8333, 0.224], ["Ga", 0.5, 0.0, 0.224], ["Ga", 0.6667, 0.3333, 0.224], ["Ga", 0.8333, 0.6667, 0.224], ["Ga", 0.8333, 0.1667, 0.224], ["N", 0.1667, 0.6667, 0.2379], ["N", 0.3333, 1.0, 0.2379], ["N", 0.1667, 0.1667, 0.2379], ["N", 0.3333, 0.5, 0.2379], ["N", 0.5, 0.8333, 0.2379], ["N", 0.5, 0.3333, 0.2379], ["N", 0.6667, 0.6667, 0.2379], ["N", 0.8333, 1.0, 0.2379], ["N", 0.6667, 0.1667, 0.2379], ["N", 0.8333, 0.5, 0.2379], ["N", 0.0, 0.8333, 0.2379], ["N", 1.0, 0.3333, 0.2379], ["H", 0.3333, 1.0, 0.2599], ["H", 0.1667, 0.1667, 0.2599], ["H", 0.3333, 0.5, 0.2599], ["H", 0.5, 0.8333, 0.2599], ["H", 0.6667, 0.6667, 0.2599], ["H", 0.6667, 0.1667, 0.2599], ["H", 0.8333, 0.5, 0.2599], ["H", 0.0, 0.8333, 0.2599], ["H", 1.0, 0.3333, 0.2599], ["O", 0.888, 0.0801, 0.7601], ["O", 0.0024, 0.5016, 0.644], ["Sc", 0.2256, 0.94, 0.7936], ["O", 0.6478, 0.4759, 0.6892], ["O", 0.7761, 0.2585, 0.755], ["Sc", 0.6616, 0.7718, 0.8355], ["Sc", 0.1678, 0.6466, 0.6658], ["O", 0.7792, 0.9241, 0.862], ["O", 0.005, 0.6427, 0.6932], ["O", 0.8675, 0.7648, 0.7538], ["Sc", 0.9749, 0.336, 0.8364], ["O", 0.4395, 0.8862, 0.7026], ["O", 0.468, 0.7729, 0.9113], ["O", 0.5212, 0.9721, 0.9582], ["Sc", 0.9729, 0.9592, 0.7704], ["Sc", 0.9722, 0.9975, 0.8398], ["B", 0.4114, 0.8027, 0.8876], ["Sc", 0.676, 0.172, 0.6683], ["O", 0.7094, 0.0312, 0.9245], ["O", 0.9952, 0.9896, 0.6452], ["O", 0.1911, 0.3624, 0.6427], ["O", 0.3268, 0.6579, 0.9595], ["O", 0.2999, 0.2476, 0.6992], ["O", 0.2908, 0.6487, 0.8152], ["O", 0.9604, 0.9154, 0.7004], ["O", 0.6056, 0.5966, 0.7788], ["Sc", 0.8289, 0.5088, 0.6681], ["O", 0.2959, 0.9278, 0.8337], ["Sc", 0.1327, 0.6234, 0.7871], ["O", 0.1647, 0.5, 0.6931], ["Sc", 0.0731, 0.2785, 0.7796], ["O", 0.9297, 0.1572, 0.8158], ["Sc", 0.4678, 0.306, 0.6722], ["O", 0.0735, 0.5636, 0.8605], ["Sc", 0.8186, 0.822, 0.6668], ["O", 0.8353, 0.6653, 0.6454], ["Sc", 0.3617, 0.9905, 0.6718], ["O", 0.6901, 0.38, 0.9639], ["O", 0.2174, 0.9737, 0.7019], ["Sc", 0.7954, 0.6195, 0.7851], ["O", 0.2689, 0.5003, 0.8984], ["Sc", 0.319, 0.2375, 0.8085], ["O", 0.7922, 0.5695, 0.8766], ["Sc", 0.7499, 0.0209, 0.7942], ["B", 0.3214, 0.4853, 0.6448], ["B", 0.6363, 0.9555, 0.9472], ["O", 0.3434, 0.8593, 0.7795], ["O", 0.5743, 0.8161, 0.803], ["O", 0.59, 0.8748, 0.7369], ["O", 0.3767, 0.1478, 0.7791], ["O", 0.036, 0.2071, 0.6952], ["Sc", 0.4218, 0.581, 0.7957], ["O", 0.9351, 0.275, 0.8813], ["O", 0.4397, 0.4724, 0.6445], ["Sc", 0.5935, 0.6883, 0.7419], ["Sc", 0.287, 0.5675, 0.856], ["O", 0.1909, 0.8346, 0.9597], ["O", 0.6721, 0.3391, 0.6453], ["O", 0.2957, 0.8179, 0.8927], ["O", 0.5212, 0.0225, 0.6445], ["Sc", 0.2912, 0.1263, 0.7373], ["O", 0.1682, 0.3322, 0.9606], ["O", 0.0217, 0.1772, 0.9243], ["O", 0.126, 0.056, 0.8079], ["O", 0.7498, 0.6386, 0.8328], ["Sc", 0.5669, 0.4689, 0.8624], ["Sc", 0.8668, 0.185, 0.7259], ["B", 0.7887, 0.3799, 0.7648], ["Sc", 0.0142, 0.503, 0.7228], ["O", 0.8414, 0.1885, 0.6436], ["O", 0.5013, 0.5082, 0.9592], ["O", 0.1377, 0.9412, 0.7548], ["O", 0.6121, 0.0697, 0.8128], ["O", 0.169, 0.3689, 0.8476], ["O", 0.0561, 0.3599, 0.7416], ["Sc", 0.6266, 0.2528, 0.8191], ["Sc", 0.8531, 0.0698, 0.8951], ["O", 0.1744, 0.2053, 0.7495], ["O", 0.4881, 0.4294, 0.9013], ["O", 0.6905, 0.7019, 0.7019], ["O", 0.0573, 0.7315, 0.8059], ["O", 0.0313, 0.4234, 0.7973], ["Sc", 0.5202, 0.3571, 0.9386], ["Sc", 0.1358, 0.7671, 0.8524], ["O", 0.693, 0.0481, 0.7007], ["O", 0.9345, 0.4449, 0.9615], ["O", 0.6681, 0.8661, 0.9616], ["O", 0.5103, 0.171, 0.6904], ["B", 0.0507, 0.214, 0.9518], ["O", 0.7867, 0.3403, 0.8456], ["Sc", 0.2207, 0.3622, 0.7179], ["O", 0.2806, 0.3791, 0.7936], ["B", 0.6025, 0.5604, 0.7006], ["O", 0.9678, 0.7944, 0.8572], ["O", 0.4849, 0.3, 0.8366], ["O", 0.3234, 0.6125, 0.6432], ["B", 0.8431, 0.6703, 0.8557], ["O", 0.1549, 0.6776, 0.743], ["O", 0.0485, 0.1007, 0.8747], ["Sc", 0.0338, 0.8095, 0.7208], ["Sc", 0.0073, 0.3246, 0.6661], ["Sc", 0.1185, 0.0776, 0.6794], ["O", 0.9559, 0.122, 0.9728], ["O", 0.8351, 0.8882, 0.8047], ["Sc", 0.3649, 0.7825, 0.7428], ["O", 0.6799, 0.8353, 0.6451], ["O", 0.481, 0.5742, 0.8426], ["O", 0.3187, 0.1382, 0.6473], ["O", 0.8623, 0.339, 0.6935], ["B", 0.8105, 0.4071, 0.9482], ["Sc", 0.4053, 0.5794, 0.9297], ["Sc", 0.4389, 0.8747, 0.819], ["O", 0.2179, 0.8245, 0.6453], ["B", 0.5769, 0.9368, 0.7119], ["O", 0.7855, 0.3914, 0.9197], ["Sc", 0.8807, 0.438, 0.8822], ["Sc", 0.3299, 0.8225, 0.9379], ["O", 0.3876, 0.624, 0.7553], ["Sc", 0.1326, 0.2974, 0.8886], ["O", 0.4785, 0.5117, 0.7154], ["O", 0.3786, 0.198, 0.9591], ["O", 0.8822, 0.5125, 0.7544], ["O", 0.4539, 0.7972, 0.8601], ["O", 0.7108, 0.3916, 0.7872]]}, "structure_after_r2scan": {"lattice_angstrom": [[9.567, 5.524, 0.0], [-9.567, 5.524, 0.0], [0.0, 0.0, 46.368]], "sites_fractional": [["Ga", 0.9977, 0.4999, 0.6037], ["Ga", 0.1709, 0.8346, 0.6063], ["Ga", 0.9967, 0.9987, 0.6064], ["Ga", 0.1649, 0.3318, 0.6018], ["Ga", 0.3337, 0.6666, 0.6032], ["Ga", 0.3286, 0.1616, 0.6069], ["Ga", 0.497, 0.4999, 0.6043], ["Ga", 0.6657, 0.8351, 0.6067], ["Ga", 0.501, 0.0022, 0.6055], ["Ga", 0.6659, 0.3333, 0.6053], ["Ga", 0.8324, 0.6682, 0.6057], ["Ga", 0.8306, 0.1653, 0.6047], ["N", 0.1662, 0.6664, 0.5911], ["N", 0.3334, 0.0007, 0.5913], ["N", 0.1649, 0.1645, 0.5917], ["N", 0.3325, 0.4996, 0.5893], ["N", 0.4991, 0.8343, 0.5917], ["N", 0.4963, 0.3313, 0.5926], ["N", 0.6643, 0.6656, 0.5918], ["N", 0.8327, 0.0004, 0.5912], ["N", 0.6664, 0.1685, 0.5907], ["N", 0.8316, 0.5011, 0.5913], ["N", 0.0024, 0.8335, 0.5924], ["N", 0.9988, 0.3336, 0.5907], ["Ga", 0.1666, 0.6672, 0.5491], ["Ga", 0.3335, 0.0001, 0.5495], ["Ga", 0.1665, 0.1653, 0.5494], ["Ga", 0.3337, 0.5003, 0.548], ["Ga", 0.5007, 0.8342, 0.5495], ["Ga", 0.4992, 0.3326, 0.5498], ["Ga", 0.6666, 0.6669, 0.5496], ["Ga", 0.8334, 0.0, 0.5495], ["Ga", 0.6666, 0.1669, 0.5491], ["Ga", 0.8326, 0.5003, 0.5492], ["Ga", 0.0007, 0.8335, 0.5499], ["Ga", 0.9992, 0.3331, 0.5487], ["N", 0.0, 0.5, 0.5353], ["N", 0.1667, 0.8333, 0.5353], ["N", 0.0, 0.0, 0.5353], ["N", 0.1667, 0.3333, 0.5353], ["N", 0.3333, 0.6667, 0.5353], ["N", 0.3333, 0.1667, 0.5353], ["N", 0.5, 0.5, 0.5353], ["N", 0.6667, 0.8333, 0.5353], ["N", 0.5, 0.0, 0.5353], ["N", 0.6667, 0.3333, 0.5353], ["N", 0.8333, 0.6667, 0.5353], ["N", 0.8333, 0.1667, 0.5353], ["Ga", 0.0, 0.5, 0.4931], ["Ga", 0.1667, 0.8333, 0.4931], ["Ga", 0.0, 0.0, 0.4931], ["Ga", 0.1667, 0.3333, 0.4931], ["Ga", 0.3333, 0.6667, 0.4931], ["Ga", 0.3333, 0.1667, 0.4931], ["Ga", 0.5, 0.5, 0.4931], ["Ga", 0.6667, 0.8333, 0.4931], ["Ga", 0.5, 0.0, 0.4931], ["Ga", 0.6667, 0.3333, 0.4931], ["Ga", 0.8333, 0.6667, 0.4931], ["Ga", 0.8333, 0.1667, 0.4931], ["N", 0.1667, 0.6667, 0.4793], ["N", 0.3333, 1.0, 0.4793], ["N", 0.1667, 0.1667, 0.4793], ["N", 0.3333, 0.5, 0.4793], ["N", 0.5, 0.8333, 0.4793], ["N", 0.5, 0.3333, 0.4793], ["N", 0.6667, 0.6667, 0.4793], ["N", 0.8333, 1.0, 0.4793], ["N", 0.6667, 0.1667, 0.4793], ["N", 0.8333, 0.5, 0.4793], ["N", 0.0, 0.8333, 0.4793], ["N", 1.0, 0.3333, 0.4793], ["Ga", 0.1667, 0.6667, 0.4371], ["Ga", 0.3333, 1.0, 0.4371], ["Ga", 0.1667, 0.1667, 0.4371], ["Ga", 0.3333, 0.5, 0.4371], ["Ga", 0.5, 0.8333, 0.4371], ["Ga", 0.5, 0.3333, 0.4371], ["Ga", 0.6667, 0.6667, 0.4371], ["Ga", 0.8333, 1.0, 0.4371], ["Ga", 0.6667, 0.1667, 0.4371], ["Ga", 0.8333, 0.5, 0.4371], ["Ga", 0.0, 0.8333, 0.4371], ["Ga", 1.0, 0.3333, 0.4371], ["N", 0.0, 0.5, 0.4233], ["N", 0.1667, 0.8333, 0.4233], ["N", 0.0, 0.0, 0.4233], ["N", 0.1667, 0.3333, 0.4233], ["N", 0.3333, 0.6667, 0.4233], ["N", 0.3333, 0.1667, 0.4233], ["N", 0.5, 0.5, 0.4233], ["N", 0.6667, 0.8333, 0.4233], ["N", 0.5, 0.0, 0.4233], ["N", 0.6667, 0.3333, 0.4233], ["N", 0.8333, 0.6667, 0.4233], ["N", 0.8333, 0.1667, 0.4233], ["Ga", 0.0, 0.5, 0.3811], ["Ga", 0.1667, 0.8333, 0.3811], ["Ga", 0.0, 0.0, 0.3811], ["Ga", 0.1667, 0.3333, 0.3811], ["Ga", 0.3333, 0.6667, 0.3811], ["Ga", 0.3333, 0.1667, 0.3811], ["Ga", 0.5, 0.5, 0.3811], ["Ga", 0.6667, 0.8333, 0.3811], ["Ga", 0.5, 0.0, 0.3811], ["Ga", 0.6667, 0.3333, 0.3811], ["Ga", 0.8333, 0.6667, 0.3811], ["Ga", 0.8333, 0.1667, 0.3811], ["N", 0.1667, 0.6667, 0.3673], ["N", 0.3333, 1.0, 0.3673], ["N", 0.1667, 0.1667, 0.3673], ["N", 0.3333, 0.5, 0.3673], ["N", 0.5, 0.8333, 0.3673], ["N", 0.5, 0.3333, 0.3673], ["N", 0.6667, 0.6667, 0.3673], ["N", 0.8333, 1.0, 0.3673], ["N", 0.6667, 0.1667, 0.3673], ["N", 0.8333, 0.5, 0.3673], ["N", 0.0, 0.8333, 0.3673], ["N", 1.0, 0.3333, 0.3673], ["H", 0.3333, 1.0, 0.3453], ["H", 0.1667, 0.1667, 0.3453], ["H", 0.3333, 0.5, 0.3453], ["H", 0.5, 0.8333, 0.3453], ["H", 0.6667, 0.6667, 0.3453], ["H", 0.6667, 0.1667, 0.3453], ["H", 0.8333, 0.5, 0.3453], ["H", 0.0, 0.8333, 0.3453], ["H", 1.0, 0.3333, 0.3453], ["Ga", 0.9941, 0.4957, 0.9984], ["Ga", 0.1714, 0.835, 0.9971], ["Ga", 0.9963, 0.014, 0.0015], ["Ga", 0.1719, 0.3364, 0.0002], ["Ga", 0.3303, 0.6632, 0.9984], ["Ga", 0.3408, 0.1705, 0.9966], ["Ga", 0.4996, 0.4994, 0.999], ["Ga", 0.6613, 0.8349, 0.0001], ["Ga", 0.5013, 0.9963, 0.9982], ["Ga", 0.6684, 0.3357, 0.0032], ["Ga", 0.8342, 0.6695, 0.0068], ["Ga", 0.8467, 0.1627, 0.0016], ["N", 0.1615, 0.6628, 0.0124], ["N", 0.3381, 0.0028, 0.0123], ["N", 0.1733, 0.1682, 0.0134], ["N", 0.336, 0.5017, 0.0138], ["N", 0.4941, 0.8297, 0.0143], ["N", 0.5018, 0.3359, 0.0146], ["N", 0.666, 0.6689, 0.0132], ["N", 0.8254, 0.9918, 0.0171], ["N", 0.6734, 0.1657, 0.0116], ["N", 0.8365, 0.5047, 0.0157], ["N", 0.0029, 0.8417, 0.0111], ["N", 0.0034, 0.3364, 0.0142], ["Ga", 0.1662, 0.6658, 0.0547], ["Ga", 0.3347, 0.0013, 0.0546], ["Ga", 0.1693, 0.1678, 0.0555], ["Ga", 0.3335, 0.5007, 0.0556], ["Ga", 0.4984, 0.8327, 0.0557], ["Ga", 0.4987, 0.3333, 0.0559], ["Ga", 0.6644, 0.6669, 0.0562], ["Ga", 0.8319, 0.9986, 0.0576], ["Ga", 0.6671, 0.1649, 0.0553], ["Ga", 0.8346, 0.4996, 0.0573], ["Ga", 0.0031, 0.8366, 0.0558], ["Ga", 0.001, 0.3345, 0.056], ["N", 0.0, 0.5, 0.0698], ["N", 0.1667, 0.8333, 0.0698], ["N", 0.0, 0.0, 0.0698], ["N", 0.1667, 0.3333, 0.0698], ["N", 0.3333, 0.6667, 0.0698], ["N", 0.3333, 0.1667, 0.0698], ["N", 0.5, 0.5, 0.0698], ["N", 0.6667, 0.8333, 0.0698], ["N", 0.5, 0.0, 0.0698], ["N", 0.6667, 0.3333, 0.0698], ["N", 0.8333, 0.6667, 0.0698], ["N", 0.8333, 0.1667, 0.0698], ["Ga", 0.0, 0.5, 0.112], ["Ga", 0.1667, 0.8333, 0.112], ["Ga", 0.0, 0.0, 0.112], ["Ga", 0.1667, 0.3333, 0.112], ["Ga", 0.3333, 0.6667, 0.112], ["Ga", 0.3333, 0.1667, 0.112], ["Ga", 0.5, 0.5, 0.112], ["Ga", 0.6667, 0.8333, 0.112], ["Ga", 0.5, 0.0, 0.112], ["Ga", 0.6667, 0.3333, 0.112], ["Ga", 0.8333, 0.6667, 0.112], ["Ga", 0.8333, 0.1667, 0.112], ["N", 0.1667, 0.6667, 0.1258], ["N", 0.3333, 1.0, 0.1258], ["N", 0.1667, 0.1667, 0.1258], ["N", 0.3333, 0.5, 0.1258], ["N", 0.5, 0.8333, 0.1258], ["N", 0.5, 0.3333, 0.1258], ["N", 0.6667, 0.6667, 0.1258], ["N", 0.8333, 1.0, 0.1258], ["N", 0.6667, 0.1667, 0.1258], ["N", 0.8333, 0.5, 0.1258], ["N", 0.0, 0.8333, 0.1258], ["N", 1.0, 0.3333, 0.1258], ["Ga", 0.1667, 0.6667, 0.168], ["Ga", 0.3333, 1.0, 0.168], ["Ga", 0.1667, 0.1667, 0.168], ["Ga", 0.3333, 0.5, 0.168], ["Ga", 0.5, 0.8333, 0.168], ["Ga", 0.5, 0.3333, 0.168], ["Ga", 0.6667, 0.6667, 0.168], ["Ga", 0.8333, 1.0, 0.168], ["Ga", 0.6667, 0.1667, 0.168], ["Ga", 0.8333, 0.5, 0.168], ["Ga", 0.0, 0.8333, 0.168], ["Ga", 1.0, 0.3333, 0.168], ["N", 0.0, 0.5, 0.1818], ["N", 0.1667, 0.8333, 0.1818], ["N", 0.0, 0.0, 0.1818], ["N", 0.1667, 0.3333, 0.1818], ["N", 0.3333, 0.6667, 0.1818], ["N", 0.3333, 0.1667, 0.1818], ["N", 0.5, 0.5, 0.1818], ["N", 0.6667, 0.8333, 0.1818], ["N", 0.5, 0.0, 0.1818], ["N", 0.6667, 0.3333, 0.1818], ["N", 0.8333, 0.6667, 0.1818], ["N", 0.8333, 0.1667, 0.1818], ["Ga", 0.0, 0.5, 0.224], ["Ga", 0.1667, 0.8333, 0.224], ["Ga", 0.0, 0.0, 0.224], ["Ga", 0.1667, 0.3333, 0.224], ["Ga", 0.3333, 0.6667, 0.224], ["Ga", 0.3333, 0.1667, 0.224], ["Ga", 0.5, 0.5, 0.224], ["Ga", 0.6667, 0.8333, 0.224], ["Ga", 0.5, 0.0, 0.224], ["Ga", 0.6667, 0.3333, 0.224], ["Ga", 0.8333, 0.6667, 0.224], ["Ga", 0.8333, 0.1667, 0.224], ["N", 0.1667, 0.6667, 0.2379], ["N", 0.3333, 1.0, 0.2379], ["N", 0.1667, 0.1667, 0.2379], ["N", 0.3333, 0.5, 0.2379], ["N", 0.5, 0.8333, 0.2379], ["N", 0.5, 0.3333, 0.2379], ["N", 0.6667, 0.6667, 0.2379], ["N", 0.8333, 1.0, 0.2379], ["N", 0.6667, 0.1667, 0.2379], ["N", 0.8333, 0.5, 0.2379], ["N", 0.0, 0.8333, 0.2379], ["N", 1.0, 0.3333, 0.2379], ["H", 0.3333, 1.0, 0.2599], ["H", 0.1667, 0.1667, 0.2599], ["H", 0.3333, 0.5, 0.2599], ["H", 0.5, 0.8333, 0.2599], ["H", 0.6667, 0.6667, 0.2599], ["H", 0.6667, 0.1667, 0.2599], ["H", 0.8333, 0.5, 0.2599], ["H", 0.0, 0.8333, 0.2599], ["H", 1.0, 0.3333, 0.2599], ["O", 0.8869, 0.0863, 0.7593], ["O", 0.9959, 0.5061, 0.6442], ["Sc", 0.2217, 0.9549, 0.7939], ["O", 0.6349, 0.4851, 0.6892], ["O", 0.7661, 0.2503, 0.758], ["Sc", 0.6491, 0.7905, 0.8365], ["Sc", 0.1594, 0.6521, 0.6661], ["O", 0.7771, 0.9393, 0.8627], ["O", 0.9977, 0.6484, 0.693], ["O", 0.867, 0.7652, 0.7557], ["Sc", 0.965, 0.3482, 0.836], ["O", 0.4311, 0.8937, 0.702], ["O", 0.4838, 0.7789, 0.9102], ["O", 0.5152, 0.968, 0.9583], ["Sc", 0.9605, 0.9597, 0.7717], ["Sc", 0.9636, 0.0097, 0.8396], ["B", 0.4302, 0.8139, 0.8868], ["Sc", 0.6702, 0.1772, 0.6684], ["O", 0.7069, 0.0402, 0.9256], ["O", 0.9891, 0.9915, 0.6456], ["O", 0.1844, 0.3653, 0.6429], ["O", 0.3337, 0.6583, 0.9589], ["O", 0.2925, 0.2535, 0.6988], ["O", 0.2832, 0.6674, 0.8179], ["O", 0.9541, 0.9183, 0.7012], ["O", 0.5869, 0.5992, 0.7777], ["Sc", 0.8191, 0.5131, 0.6691], ["O", 0.2913, 0.9438, 0.8343], ["Sc", 0.1347, 0.6387, 0.7873], ["O", 0.1567, 0.5062, 0.6931], ["Sc", 0.0669, 0.2904, 0.7797], ["O", 0.9229, 0.1724, 0.815], ["Sc", 0.4588, 0.3116, 0.6721], ["O", 0.061, 0.5763, 0.8617], ["Sc", 0.8115, 0.8252, 0.6678], ["O", 0.8292, 0.6695, 0.6457], ["Sc", 0.3555, 0.9976, 0.6717], ["O", 0.6873, 0.3826, 0.965], ["O", 0.213, 0.9803, 0.7024], ["Sc", 0.7712, 0.6135, 0.7841], ["O", 0.2668, 0.5109, 0.8999], ["Sc", 0.3102, 0.2488, 0.8092], ["O", 0.7841, 0.5828, 0.8754], ["Sc", 0.742, 0.0364, 0.7926], ["B", 0.3146, 0.4885, 0.6448], ["B", 0.6343, 0.9585, 0.9476], ["O", 0.3348, 0.8688, 0.7798], ["O", 0.5639, 0.8265, 0.802], ["O", 0.5765, 0.8818, 0.7372], ["O", 0.3722, 0.1604, 0.7802], ["O", 0.0283, 0.2121, 0.6956], ["Sc", 0.4093, 0.5924, 0.798], ["O", 0.924, 0.2887, 0.8819], ["O", 0.4331, 0.4758, 0.6441], ["Sc", 0.5675, 0.6909, 0.7421], ["Sc", 0.2717, 0.5865, 0.8591], ["O", 0.1926, 0.832, 0.959], ["O", 0.6679, 0.3456, 0.6453], ["O", 0.3037, 0.8095, 0.8913], ["O", 0.5167, 0.0294, 0.6443], ["Sc", 0.2875, 0.1397, 0.738], ["O", 0.1654, 0.3312, 0.9607], ["O", 0.0135, 0.1842, 0.9241], ["O", 0.1171, 0.066, 0.8077], ["O", 0.7364, 0.6505, 0.8319], ["Sc", 0.5596, 0.4866, 0.8619], ["Sc", 0.8621, 0.1893, 0.7259], ["B", 0.7748, 0.3742, 0.7651], ["Sc", 0.0052, 0.5094, 0.723], ["O", 0.8369, 0.195, 0.6436], ["O", 0.5065, 0.5113, 0.9596], ["O", 0.133, 0.957, 0.7551], ["O", 0.6065, 0.0816, 0.8133], ["O", 0.1592, 0.3921, 0.849], ["O", 0.0474, 0.3673, 0.7414], ["Sc", 0.6132, 0.2602, 0.82], ["Sc", 0.8467, 0.0829, 0.8949], ["O", 0.1829, 0.2307, 0.7501], ["O", 0.4918, 0.4545, 0.9027], ["O", 0.6772, 0.7098, 0.7033], ["O", 0.0583, 0.7446, 0.8067], ["O", 0.0289, 0.4395, 0.7972], ["Sc", 0.5255, 0.3639, 0.9379], ["Sc", 0.1224, 0.7764, 0.8498], ["O", 0.6853, 0.0531, 0.7008], ["O", 0.9313, 0.4496, 0.9606], ["O", 0.6692, 0.8702, 0.9616], ["O", 0.5056, 0.1789, 0.69], ["B", 0.0466, 0.2151, 0.9517], ["O", 0.7779, 0.3531, 0.8452], ["Sc", 0.2164, 0.3719, 0.7178], ["O", 0.2694, 0.391, 0.796], ["B", 0.5888, 0.5689, 0.7007], ["O", 0.9567, 0.8075, 0.8556], ["O", 0.4763, 0.3153, 0.8372], ["O", 0.3151, 0.6145, 0.6431], ["B", 0.832, 0.6833, 0.8545], ["O", 0.1407, 0.692, 0.7428], ["O", 0.045, 0.1219, 0.8733], ["Sc", 0.0329, 0.8162, 0.7222], ["Sc", 0.0016, 0.3311, 0.6665], ["Sc", 0.1092, 0.0807, 0.6804], ["O", 0.9542, 0.1202, 0.9725], ["O", 0.8229, 0.9036, 0.8051], ["Sc", 0.3527, 0.7956, 0.7426], ["O", 0.6752, 0.8376, 0.645], ["O", 0.471, 0.5889, 0.843], ["O", 0.3153, 0.1437, 0.6469], ["O", 0.8551, 0.3445, 0.6938], ["B", 0.8056, 0.414, 0.9483], ["Sc", 0.4201, 0.584, 0.9279], ["Sc", 0.4346, 0.8903, 0.8196], ["O", 0.2136, 0.83, 0.6451], ["B", 0.5675, 0.9438, 0.7118], ["O", 0.7733, 0.4057, 0.92], ["Sc", 0.87, 0.4501, 0.8819], ["Sc", 0.3292, 0.8147, 0.9369], ["O", 0.3659, 0.6329, 0.7568], ["Sc", 0.1225, 0.3127, 0.8893], ["O", 0.4603, 0.5203, 0.7142], ["O", 0.3825, 0.2049, 0.9587], ["O", 0.8606, 0.5025, 0.7523], ["O", 0.4795, 0.8248, 0.8594], ["O", 0.6974, 0.3917, 0.7871]]}, "definitions": "The barrier for holes is the channel's valence edge less the insulator's, and that for electrons is the insulator's conduction edge less the channel's. By our own rule, the glass's valence edge passes over one filled level for every 20 anions, which in oxides usually puts it 0.2 to 0.7 eV under the highest, and with nitrogen can put it further. Its conduction edge passes over up to as many empty levels that are spread over fewer than ten atoms.", "run_times": ["r²SCAN and HSE06 on the channel's crystal (4 atoms): 11 s on 16 vCPUs (Intel Xeon).", "melt, quench and vibrations of the glass with PET-MAD, 6 runs (110 atoms): 2,205 to 3,128 s each on 4 vCPUs (AMD EPYC).", "r²SCAN relaxation of the glass in the DFT code, 6 runs (110 atoms): 104 to 653 s each on 16 vCPUs (AMD EPYC, Intel Xeon).", "levels of the glass in the DFT code, once with HSE06 and twice with dielectric-dependent PBE0, 6 runs (110 atoms): 317 to 787 s each on 16 vCPUs (AMD EPYC, Intel Xeon).", "melt and quench of the insulator on the channel with PET-MAD, 10 runs (292 atoms): 1,120 to 2,130 s each on 16 vCPUs (AMD EPYC, Intel Xeon).", "r²SCAN relaxation of the stack in the DFT code, 10 runs (382 atoms): 392 to 1,082 s each on 16 vCPUs (AMD EPYC, Intel Xeon)."]}